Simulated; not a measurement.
{"formula": "Mg3HgTe4", "space_group": "P-43m", "property": "band gap under pressure", "method": {"name": "r²SCAN+rVV10, from cells of slightly less and more volume with the shape and atoms relaxed, at 0 K", "program": "dft", "known_error": "In our tests of r²SCAN on nine mostly stiff crystals without moments, the gap's dE/d ln V was on average 1.0 eV from the measured one and its dE/dP 7 meV per GPa, though a soft crystal's error per GPa can be many times that."}, "notes": ["The slopes leave out spin–orbit coupling, which can change them.", "The remaining notes are on the crystal's structure and ground state.", "The gap in r²SCAN+rVV10 is typically 20 to 30% too narrow, by our tests.", "With spin–orbit coupling a gap in r²SCAN+rVV10 is usually too narrow, so it needn't be nearer the real one than the gap without."], "structure": {"cell": {"a": 6.46}, "sites": [["Mg", "3c", 0, 0.5, 0.5], ["Hg", "1a", 0, 0, 0], ["Te", "4e", 0.2538, 0.2538, 0.2538]], "relaxed_in": "r²SCAN+rVV10", "starting_structure": "a calculated one, made by putting other elements into a structure from the Materials Project or the Crystallography Open Database and relaxing it with the learned potential PET-OMat"}, "values": {"gap_slope_with_pressure_meV_per_GPa": 50.5, "gap_slope_with_log_volume_eV": -2.0, "least_direct_gap_slope_with_log_volume_eV": -2.0, "hydrostatic_bulk_modulus_GPa": 39.5}, "ground_state": {"method": "r²SCAN+rVV10", "program": "dft", "energy_above_hull_meV_per_atom": 10, "band_gap_eV": 1.56, "band_gap_with_spin_orbit_eV": 1.32, "magnetic_order": "none"}, "notes_on_the_results": {"notes": ["With 2% less and more volume (steps of 0.02 in ln V), and the shape and atoms relaxed, the pressure changes by +0.83 and −0.76 GPa, which is a bulk modulus of 39.5 GPa.", "The r²SCAN+rVV10 gap changes by +40 meV when squeezed and by −40 meV when stretched, so dE/d ln V is −2.00 eV and dE/dP is 50.5 meV per GPa.", "The gap stays direct, so the least direct gap has nearly the same slope."]}, "run_times": {"this_property": ["r²SCAN+rVV10 relaxation in a fixed cell, 3 runs (8 atoms, 128 k-points): from 13 s (1 step) to 28 s (3 steps) on 4 vCPUs (AMD EPYC), summing to 61 s.", "r²SCAN+rVV10 single point with band energies, 3 runs (8 atoms, 32 k-points, bands at 26 k-points): 9 to 11 s each on 4 vCPUs (AMD EPYC), summing to 29 s.", "Together these used 6.0 vCPU-minutes."]}}